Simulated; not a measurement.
{"formula": "CsMgVBr6", "space_group": "C2", "property": "Bader charges", "method": {"name": "r²SCAN+U+rVV10 (U = 1 eV on V), with Bader's analysis of the density", "program": "our DFT code", "known_error": "In our tests on over 100 crystals, our DFT code's and VASP's mean charges of an element differed by 0.01 e in the median, and by about 0.3 e at most, in perchlorates, where our DFT code's match a calculation with all the electrons."}, "notes": ["A Bader charge is not an oxidation state: in a salt it's usually smaller, and in an alloy it also counts how the atoms share the space.", "Our own script averages the atoms' charges, and gives any maximum of the density on a bond between two like atoms of a non-metal or metalloid to those atoms.", "The remaining notes are on the crystal's structure and ground state.", "The crystal's structure is within 0.1 Å of space group P312.", "In our tests on five chlorides and bromides, the gap in r²SCAN with a U was up to 1.5 eV too narrow.", "r²SCAN+U+rVV10 can choose the wrong magnetic order, or give one to a crystal that really has none.", "With a U, an order of the d orbitals can distort a crystal far more than it really does."], "caution": "The crystal's structure or ground state is in some doubt; see the notes after the results.", "structure": {"cell": {"a": 6.708, "b": 11.632, "c": 8.132, "beta": 90.25}, "sites": [["Cs", "2a", 0, 0, 0], ["Mg", "2b", 0, 0.3331, 0.5], ["V", "2b", 0, 0.6675, 0.5], ["Br", "4c", 0.1295, 0.5052, 0.6852], ["Br", "4c", 0.1735, 0.8137, 0.683], ["Br", "4c", 0.1894, 0.1787, 0.6822]], "relaxed_in": "r²SCAN+U+rVV10 (U = 1 eV on V)", "starting_structure": "a calculated one from the Alexandria database"}, "values": {"mean_charges_e": {"Cs": 0.88, "Mg": 1.71, "V": 1.65, "Br": -0.71}, "mean_basin_volumes_Å3": {"Cs": 39.4, "Mg": 5.8, "V": 10.3, "Br": 38.0}}, "ground_state": {"method": "r²SCAN+U+rVV10", "program": "our DFT code", "energy_above_hull_meV_per_atom": 54, "magnetic_order": "ferromagnetic", "kind_of_order_is_decided_in_this_method": false}, "notes_on_the_results": {"notes": ["The basins leave out 11% of the cell, where the density is under 0.001 electrons per bohr³.", "The remaining notes are on the crystal's structure and ground state.", "The crystal's relaxation began in space group P312 with 9 atoms in the primitive cell, and didn't keep that symmetry.", "The magnetic order is undecided, since the lowest states are too close to rank with confidence.", "The gap depends on the order: in r²SCAN+U+rVV10 and on the same k-points, another state, with opposed spins and no net moment, has a gap that is 0.12 eV wider."]}, "run_times": {"this_property": ["Our DFT code, r²SCAN+U+rVV10 single point with Bader charges (9 atoms, 144 k-points, spin-polarised): 69 s on 16 vCPUs (Intel Xeon)."]}}